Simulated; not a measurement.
{"material": "amorphous SiO₂/largely crystalline HfO₂ with an oxide layer of 50% Al and 50% B", "family": "dipole layers between amorphous silica and largely crystalline hafnia", "design": {"dopant": "Al", "codopant": "B", "share": 50}, "added_cations_1e14_per_cm2": {"Al": 3.63, "B": 3.63}, "method": "Learned potentials made this structure. NEP89 quenched the two films, and PET-MAD relaxed them, and then, with every mass set to 25 u, melted the middle of the stack at 5000 K, held it at 3200 K for 4.5 ps, cooled it to 1400 K in 9 ps and then to 100 K, and relaxed it. r²SCAN at 500 eV (PAW, Γ point, dipole correction) then relaxed it for up to 12 steps, towards 0.12 eV/Å. Atoms tagged 0 stayed where the potentials put them, and those tagged 2 moved as one body. The undoped stacks' and crystalline oxides' values were calculated beforehand in the DFT code, with the same PAW files. A threshold shift is the vacuum step of a blank, which is the same stack with a layer of HfO₂, less this stack's.", "check_against_measurements": "This method missed its check: for six elements, differences between mean shifts were 0.32 V off, where 0.25 was allowed and predicting no change gives 0.44. That supports a large change's direction, and not its size. The other quantities are unchecked. Measured with Al alone, in other stacks: +40 mV for each 10¹⁴/cm² (Suarez-Segovia et al., IEEE Electron Device Letters), and +0.12 V for 0.56 nm of its oxide (Zheng et al., IEEE Transactions on Electron Devices, 2022). No measured shift was compared for B.", "limits": "There is no silicon channel, gate metal or fixed charge, and the layer was put at the interface by hand. The potentials have no explicit long-range electrostatics. PET-MAD's energies favour large dipoles more than r²SCAN's do, so it probably exaggerates differences between layers. The slab's free faces can set its gap. The melt's height is fixed by an assumed volume for each oxide, which the added thickness mostly repeats.", "note": "This is one small glass. Its step scatters from glass to glass by 0.6 to 1.2 V, depending on the layer, so only the mean of many is a prediction. A state's shares are as the DFT code divides it among the atoms, and another division would give other shares.", "zero_of_the_shifts": "The blank only adds HfO₂ to HfO₂, which should shift nothing, yet its vacuum step lies 0.26 ± 0.05 V from that of the stack with no layer, for an unknown cause. So the zero of these shifts is unsure by about that much, and those from the blank were mostly more negative than the measured ones.", "threshold_shift_of_all_cells_V": {"mean": 0.003, "standard_error": 0.094, "cells": 128, "mean_from_the_stack_with_no_layer": 0.268}, "r2SCAN": {"vacuum_step_hafnia_less_silica_eV": -0.645, "slab_gap_eV": 4.201, "highest_filled_state_shares": {"O": 0.95, "Si": 0.0, "Hf": 0.02, "Al": 0.02, "B": 0.0}, "lowest_empty_state_shares": {"O": 0.62, "Si": 0.38, "Hf": 0.0, "Al": 0.0, "B": 0.0}, "threshold_shift_V": -0.089, "largest_force_left_eV_per_angstrom": 0.064, "dopants": {"Al": {"effective_coordination_number": 3.86, "oxygen_bond_angstrom": 1.756, "share_of_its_oxygens_on_Si": 0.47, "share_of_its_oxygens_on_Hf": 0.33}, "B": {"effective_coordination_number": 2.89, "oxygen_bond_angstrom": 1.364, "share_of_its_oxygens_on_Si": 0.25, "share_of_its_oxygens_on_Hf": 0.5}}, "Si_O_Si_bridges": 43, "oxygens_on_one_Si": 9, "O_O_bonds": 0}, "structure_from_the_learned_potentials": {"cell_angstrom": [10.5, 10.5, 29.0], "elements": "O O Si O O O O O O O Si O O O Si Si O O Si Si O O Si Si O O Si O Si Si O Si Si Si Si Si O Si Si O Si O Si O O O O O Si O O O O O O Si O O O O O O O Si O O Si O O O O O O Hf Hf Hf O O O Hf O O O O O Hf O O O Hf Hf Hf O O O Hf O O O O O Hf O O O O O O O Hf O O O O Hf O Hf O O Hf Hf O O O Hf O O O O O Hf O Hf Hf Hf Hf O Hf O O O Hf O Hf O Al Al O O O O O O O B B Al B Al B O O O O", "tags": "10100010110100101111011010000011100011111111101011110000100000100001011122112221211122111112122221211212212122121111121221112222222111121112222111111111111111111111", "positions_angstrom": [[8.622, 8.952, 10.207], [10.096, 2.97, 6.28], [1.508, 9.664, 11.593], [10.276, 7.886, 8.403], [8.275, 9.634, 7.76], [0.673, 5.413, 7.522], [6.389, 5.925, 11.111], [6.567, 9.819, 5.615], [1.042, 6.439, 9.977], [2.195, 0.191, 12.563], [7.968, 6.648, 6.629], [7.556, 7.29, 12.857], [10.433, 0.871, 7.825], [6.603, 4.826, 8.621], [6.688, 8.65, 12.852], [10.237, 1.318, 6.27], [3.814, 7.607, 15.82], [8.606, 2.46, 12.966], [7.223, 3.114, 12.456], [2.079, 5.682, 10.932], [8.426, 7.992, 5.773], [3.198, 2.319, 11.423], [6.615, 5.962, 12.741], [3.906, 7.888, 8.179], [3.548, 6.328, 11.098], [9.047, 0.356, 5.646], [1.273, 0.52, 8.656], [5.052, 3.951, 6.8], [8.095, 9.594, 6.147], [8.754, 8.41, 8.712], [4.696, 4.242, 10.439], [3.977, 7.926, 11.171], [3.602, 3.126, 10.151], [2.573, 0.771, 6.116], [4.541, 2.48, 7.25], [5.128, 10.182, 6.28], [2.54, 8.436, 11.657], [9.981, 2.13, 12.223], [9.127, 9.77, 11.525], [7.77, 9.792, 12.462], [6.254, 4.59, 10.201], [3.63, 2.109, 14.419], [1.495, 5.247, 13.848], [2.113, 4.211, 9.984], [2.536, 3.973, 13.836], [2.347, 10.496, 7.551], [7.312, 4.588, 13.142], [4.578, 6.407, 8.03], [0.5, 3.291, 9.657], [1.256, 5.432, 12.261], [7.168, 3.405, 10.833], [10.335, 3.254, 11.077], [7.896, 7.128, 8.198], [5.435, 1.147, 6.962], [3.135, 2.264, 6.454], [9.962, 4.317, 7.242], [9.594, 0.811, 11.302], [4.354, 2.448, 8.857], [2.32, 7.533, 7.94], [6.473, 6.124, 6.272], [8.878, 5.3, 6.519], [1.109, 0.936, 5.435], [4.215, 8.444, 9.654], [0.96, 6.769, 8.416], [9.624, 3.639, 8.689], [4.681, 8.892, 7.165], [5.628, 5.337, 7.423], [1.485, 2.088, 9.179], [3.78, 10.468, 5.356], [0.021, 9.099, 12.035], [0.213, 4.926, 14.693], [1.33, 10.102, 9.97], [5.79, 5.665, 21.633], [7.045, 2.163, 23.215], [8.766, 3.722, 18.161], [5.961, 2.002, 19.551], [8.513, 5.668, 21.82], [5.791, 2.164, 21.632], [5.753, 0.415, 23.589], [3.258, 7.578, 18.011], [5.751, 7.42, 23.589], [8.378, 4.262, 16.112], [3.371, 3.898, 16.079], [9.227, 7.09, 15.975], [0.498, 3.916, 23.581], [9.63, 7.416, 22.108], [9.531, 9.31, 18.001], [9.909, 7.398, 19.986], [7.198, 4.8, 18.643], [3.256, 0.37, 18.416], [8.646, 0.659, 18.109], [7.047, 9.162, 23.215], [4.602, 0.41, 20.038], [3.266, 2.166, 21.829], [5.794, 9.161, 21.631], [9.628, 3.916, 22.107], [0.499, 0.415, 23.582], [6.948, 0.096, 19.028], [8.515, 9.165, 21.821], [4.837, 3.84, 19.901], [5.773, 0.496, 15.294], [4.377, 7.418, 22.119], [7.85, 2.143, 16.805], [8.195, 7.414, 23.638], [2.94, 3.916, 23.641], [6.43, 7.078, 16.497], [5.752, 3.918, 23.59], [1.936, 6.652, 16.728], [8.192, 3.916, 23.633], [1.79, 9.165, 23.214], [9.924, 3.922, 19.976], [0.498, 7.416, 23.582], [4.524, 7.465, 19.993], [0.711, 2.144, 13.21], [5.772, 5.785, 19.45], [4.746, 2.03, 17.976], [0.857, 2.199, 19.498], [0.541, 5.66, 21.625], [7.021, 7.544, 19.074], [1.791, 5.664, 23.213], [7.047, 5.666, 23.214], [1.842, 7.294, 19.414], [4.563, 9.227, 18.001], [10.128, 2.098, 17.948], [9.628, 0.417, 22.109], [3.263, 9.168, 21.829], [2.939, 0.416, 23.644], [3.264, 5.667, 21.827], [0.538, 2.164, 21.627], [8.194, 0.414, 23.636], [4.379, 0.417, 22.12], [9.839, 0.434, 19.931], [8.045, 7.921, 17.19], [0.536, 9.142, 19.415], [5.82, 9.062, 19.554], [4.38, 3.918, 22.118], [7.861, 2.308, 19.319], [3.527, 3.708, 18.068], [7.511, 9.729, 16.346], [0.54, 9.161, 21.627], [8.511, 2.165, 21.82], [1.792, 2.165, 23.213], [2.938, 7.416, 23.642], [0.567, 5.721, 19.483], [2.302, 6.559, 14.334], [5.409, 7.256, 15.156], [9.718, 5.46, 15.97], [5.379, 6.263, 13.735], [4.254, 5.693, 18.115], [2.252, 2.052, 17.957], [1.952, 4.129, 19.334], [2.009, 9.327, 17.902], [6.302, 3.246, 15.351], [6.214, 8.85, 14.454], [7.469, 3.191, 15.979], [6.533, 9.941, 15.416], [2.428, 1.864, 12.929], [3.187, 3.372, 14.881], [5.451, 1.983, 14.511], [2.626, 6.909, 15.6], [5.991, 2.198, 12.882], [5.287, 8.478, 12.0], [1.868, 0.397, 19.858], [10.145, 5.24, 17.73]]}, "structure_after_r2SCAN": {"cell_angstrom": [10.5, 10.5, 29.0], "elements": "O O Si O O O O O O O Si O O O Si Si O O Si Si O O Si Si O O Si O Si Si O Si Si Si Si Si O Si Si O Si O Si O O O O O Si O O O O O O Si O O O O O O O Si O O Si O O O O O O Hf Hf Hf O O O Hf O O O O O Hf O O O Hf Hf Hf O O O Hf O O O O O Hf O O O O O O O Hf O O O O Hf O Hf O O Hf Hf O O O Hf O O O O O Hf O Hf Hf Hf Hf O Hf O O O Hf O Hf O Al Al O O O O O O O B B Al B Al B O O O O", "tags": "10100010110100101111011010000011100011111111101011110000100000100001011122112221211122111112122221211212212122121111121221112222222111121112222111111111111111111111", "positions_angstrom": [[8.583, 8.891, 10.221], [10.096, 2.97, 6.28], [1.478, 9.636, 11.582], [10.276, 7.886, 8.403], [8.275, 9.634, 7.76], [0.673, 5.413, 7.522], [6.37, 5.9, 11.103], [6.567, 9.819, 5.615], [1.022, 6.424, 9.975], [2.263, 0.125, 12.518], [7.968, 6.648, 6.629], [7.495, 7.227, 12.888], [10.433, 0.871, 7.825], [6.603, 4.826, 8.621], [6.619, 8.582, 12.881], [10.237, 1.318, 6.27], [3.666, 7.471, 15.814], [8.55, 2.418, 12.938], [7.167, 3.071, 12.434], [2.04, 5.652, 10.935], [8.426, 7.992, 5.773], [3.137, 2.332, 11.418], [6.552, 5.907, 12.738], [3.906, 7.888, 8.179], [3.512, 6.286, 11.104], [9.047, 0.356, 5.646], [1.273, 0.52, 8.656], [5.052, 3.951, 6.8], [8.095, 9.594, 6.147], [8.754, 8.41, 8.712], [4.68, 4.225, 10.436], [3.924, 7.888, 11.171], [3.58, 3.116, 10.144], [2.573, 0.771, 6.116], [4.541, 2.48, 7.25], [5.128, 10.182, 6.28], [2.455, 8.359, 11.609], [9.9, 2.045, 12.175], [9.054, 9.73, 11.531], [7.712, 9.718, 12.49], [6.241, 4.569, 10.193], [3.553, 2.002, 14.397], [1.357, 5.119, 13.831], [2.087, 4.2, 9.963], [2.351, 3.801, 13.868], [2.347, 10.496, 7.551], [7.247, 4.534, 13.136], [4.578, 6.407, 8.03], [0.498, 3.273, 9.65], [1.197, 5.314, 12.232], [7.148, 3.376, 10.811], [10.325, 3.174, 11.061], [7.896, 7.128, 8.198], [5.435, 1.147, 6.962], [3.135, 2.264, 6.454], [9.962, 4.317, 7.242], [9.449, 0.772, 11.228], [4.354, 2.448, 8.857], [2.32, 7.533, 7.94], [6.473, 6.124, 6.272], [8.878, 5.3, 6.519], [1.109, 0.936, 5.435], [4.196, 8.424, 9.664], [0.96, 6.769, 8.416], [9.624, 3.639, 8.689], [4.681, 8.892, 7.165], [5.628, 5.337, 7.423], [1.498, 2.089, 9.149], [3.78, 10.468, 5.356], [-0.021, 9.132, 12.052], [0.047, 4.853, 14.655], [1.294, 10.106, 9.97], [5.528, 5.455, 21.69], [6.782, 1.953, 23.272], [8.53, 3.551, 18.208], [5.703, 1.785, 19.609], [8.251, 5.458, 21.877], [5.528, 1.954, 21.69], [5.49, 0.205, 23.647], [3.011, 7.385, 18.018], [5.489, 7.21, 23.646], [8.265, 4.076, 16.132], [3.128, 3.684, 16.137], [9.042, 6.906, 16.079], [0.236, 3.706, 23.638], [9.367, 7.206, 22.165], [9.288, 9.132, 18.061], [9.656, 7.19, 20.032], [6.992, 4.683, 18.67], [2.981, 0.163, 18.478], [8.377, 0.48, 18.158], [6.785, 8.952, 23.272], [4.331, 0.198, 20.093], [3.003, 1.956, 21.886], [5.531, 8.951, 21.688], [9.365, 3.706, 22.164], [0.236, 0.205, 23.639], [6.692, -0.097, 19.101], [8.252, 8.955, 21.878], [4.6, 3.644, 19.938], [5.766, 0.422, 15.18], [4.115, 7.208, 22.176], [7.593, 2.011, 16.859], [7.932, 7.204, 23.695], [2.677, 3.706, 23.698], [6.246, 6.915, 16.503], [5.489, 3.708, 23.647], [1.747, 6.513, 16.652], [7.93, 3.706, 23.69], [1.528, 8.955, 23.272], [9.661, 3.721, 20.027], [0.235, 7.206, 23.639], [4.272, 7.26, 20.042], [0.623, 1.944, 13.16], [5.516, 5.589, 19.498], [4.494, 1.826, 18.032], [0.594, 2.001, 19.56], [0.279, 5.45, 21.682], [6.758, 7.364, 19.121], [1.529, 5.454, 23.27], [6.784, 5.456, 23.272], [1.596, 7.06, 19.405], [4.306, 9.034, 18.048], [9.875, 1.898, 18.012], [9.366, 0.207, 22.166], [3.0, 8.958, 21.886], [2.676, 0.206, 23.701], [3.001, 5.457, 21.884], [0.275, 1.954, 21.684], [7.932, 0.204, 23.693], [4.117, 0.207, 22.177], [9.567, 0.231, 19.99], [7.833, 7.726, 17.272], [0.27, 8.94, 19.466], [5.55, 8.868, 19.611], [4.117, 3.708, 22.175], [7.589, 2.138, 19.353], [3.279, 3.5, 18.133], [7.304, 9.572, 16.436], [0.278, 8.951, 21.684], [8.249, 1.955, 21.878], [1.53, 1.955, 23.27], [2.675, 7.206, 23.699], [0.329, 5.511, 19.558], [2.212, 6.411, 14.284], [5.262, 7.135, 15.149], [9.591, 5.293, 16.014], [5.286, 6.19, 13.696], [4.009, 5.493, 18.15], [1.999, 1.856, 18.03], [1.71, 3.916, 19.414], [1.746, 9.122, 17.964], [6.158, 3.178, 15.328], [6.12, 8.727, 14.477], [7.302, 3.06, 15.998], [6.422, 9.82, 15.425], [2.364, 1.809, 12.904], [3.025, 3.208, 14.913], [5.369, 1.91, 14.45], [2.485, 6.781, 15.559], [5.921, 2.161, 12.827], [5.222, 8.434, 12.018], [1.6, 0.191, 19.92], [9.99, 5.023, 17.769]]}, "run_times": ["melt and quench of 2 cells with the learned potential PET-MAD, 64 runs (164 atoms): 2,103 to 6,297 s each on 4 vCPUs (AMD EPYC, Intel Xeon).", "r²SCAN relaxation, 128 runs (164 atoms): 118 to 925 s each on 16 vCPUs (AMD EPYC, Intel Xeon).", "HSE06 single point, 4 runs (164 atoms): 369 to 558 s each on 16 vCPUs (AMD EPYC)."]}